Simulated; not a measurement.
{"formula": "Cs4LiNp3O12", "space_group": "I4/mmm", "property": "relaxed structure and formation energy", "method": {"name": "r²SCAN+U (U = 1 eV on Np)", "program": "dft", "known_error": "On 18 oxides and halides of Np and Pu in our tests, each left out of the fit of its elements' energies, it missed measured formation enthalpies by 0.04 eV per atom on average, but, partly against estimated enthalpies, it put some halides 0.05 to 0.27 too low."}, "notes": ["A learned potential took the relaxation's first steps, and DFT finished it. No distortion of lower symmetry was looked for, except any that an order of spins or orbitals brings, so the crystal may be unstable against one.", "The values with spin–orbit coupling rest on a further run, with no atom moved and the spins started along c. All the others leave it out.", "The hull is built from a list of measured and predicted phases of these elements, in the same method. Most of those were relaxed by a learned potential and then loosely by DFT, which in a few left the potential's cell as it was.", "The energies of the metals with a U, and of O₂, F₂ and Cl₂, each have a shift that is fitted to measured formation enthalpies.", "A label such as Np1 counts that element's sites, in the structure's order.", "The formation energy is relative to bcc Cs, bcc Li, Np's fitted energy and O₂'s fitted energy.", "Our list of phases has no other structure of this formula, so none was compared.", "The moments on neptunium are the spins alone, without the orbital moment, which opposes the spin and is usually as large or larger. The real moments on neptunium, and their order, may be quite different, or they may vanish.", "Neptunium has no stable isotope, so this crystal is radioactive.", "The formation energy isn't corrected for spin–orbit coupling.", "In our tests on NpO₂ and PuO₂, the gap in r²SCAN+U was 0.9 to 1.4 eV too narrow (against the measured gaps in McCleskey et al., J. Appl. Phys. 113, 013515, 2013).", "With spin–orbit coupling a gap in r²SCAN+U is usually too narrow, so it needn't be nearer the real one than the gap without.", "r²SCAN+U can choose the wrong magnetic order, or give one to a crystal that really has none.", "With a U, an order of the f orbitals can distort a crystal far more than it really does."], "caution": "Some of these results are doubtful; see the notes after them.", "values": {"formation_energy_eV_per_atom": -2.578, "energy_above_hull_meV_per_atom": 53, "band_gap_eV": 1.44, "gap_is_direct": false, "least_direct_gap_eV": 1.49, "density_g_per_cm3": 6.99, "volume_Å3_per_atom": 17.12, "magnetic_order": "antiferromagnetic", "kind_of_order_is_decided_in_this_method": true, "net_moment_μB_per_formula_unit": 0.0, "band_gap_with_spin_orbit_eV": 0.89, "dimensions_of_bonding": 3, "is_polar": false, "nearest_neighbours_Å": {"Np–O": 1.86, "Li–O": 2.52, "Cs–O": 3.11}, "neighbours": {"Cs": "12 O at 3.11 to 3.14 Å [CsO₁₂ cuboctahedron]", "Li": "6 O (2 at 2.52 and 4 at 2.56 Å) [LiO₆ octahedron]", "Np1": "6 O (2 at 1.87 and 4 at 2.13 Å, the nearest two 180° apart) [NpO₆ octahedron, uneven bonds]", "Np2": "6 O (2 at 1.86, 2 at 2.20 and 2 at 2.29 Å, the nearest two 180° apart) [NpO₆ octahedron, uneven bonds]", "O1 and O4": "2 Np at 2.13 to 2.29 Å (180° apart) and 4 Cs at 3.11 to 3.12 Å", "O2 and O3": "1 Np at 1.86 to 1.87 Å, 1 Li at 2.52 to 2.56 Å and 4 Cs at 3.13 to 3.14 Å"}, "shortest_distances_of_other_pairs_Å": {"Cs–Li": 3.82, "Cs–Np": 3.82}, "lowest_mixture_of_other_formulas": [{"formula": "Cs2NpO4", "space_group": "I4/mmm", "share_of_atoms": 0.525, "formation_energy_eV_per_atom": -2.649, "structure_is_from": "the Materials Project"}, {"formula": "CsNpO4", "space_group": "P2_1/c", "share_of_atoms": 0.3, "formation_energy_eV_per_atom": -2.544, "structure_is_by_analogy": true}, {"formula": "Li2NpO4", "space_group": "Pnma", "share_of_atoms": 0.175, "formation_energy_eV_per_atom": -2.728, "structure_is_by_analogy": true}], "energy_above_that_mixture_meV_per_atom": 53}, "structure": {"cell": {"a": 8.831, "c": 8.781}, "sites": [["Cs", "8f", 0.25, 0.25, 0.25], ["Li", "2a", 0, 0, 0], ["Np", "2b", 0, 0, 0.5], ["Np", "4c", 0, 0.5, 0], ["O", "4d", 0, 0.5, 0.25], ["O", "4e", 0, 0, 0.287], ["O", "8i", 0.2895, 0, 0], ["O", "8j", 0.2591, 0.5, 0]], "relaxed_in": "r²SCAN+U (U = 1 eV on Np)", "before_relaxation": {"source": "a calculated one from the Alexandria database", "space_group": "Im-3m", "cell": {"a": 8.869}, "sites": [["Cs", "8c", 0.25, 0.25, 0.25], ["Li", "2a", 0, 0, 0], ["Np", "6b", 0, 0.5, 0.5], ["O", "12d", 0.25, 0, 0.5], ["O", "12e", 0.287, 0, 0]]}}, "notes_on_the_results": {"notes": ["The crystal's relaxation began in space group Im-3m with 20 atoms in the primitive cell, and didn't keep that symmetry.", "Through its 6 O, Li shares corners with 6 Np. Through its 6 O, each Np shares corners with 2 Li and 4 Np (Np–O–Np 180°). That count leaves out Cs.", "Occupations of the f shells' natural orbitals, out of 1 for each spin, with U = 1 eV on Np: Np2, majority 1.00, 0.54, 0.29, 0.26, 0.16 × 2, 0.08 and minority 0.47, 0.22, 0.21, 0.13 × 2, 0.08, 0.00; Np1, 0.52, 0.32, 0.31, 0.23 × 2, 0.19, 0.00 in both spins. These 5f orbitals are found without spin–orbit coupling, which would mix them, so the real states are combinations of them.", "The electrons with a U may settle in several states, and this is the lowest that a search found in this cell. The orbitals with a U have less symmetry than the starting structure, and the atoms were free to follow.", "The band gap is indirect, from Γ to the zone-boundary point k = (1, 0, 0). The least direct gap lies at the zone-boundary point k = (0.5, 0, 0.5). Here k is in the reciprocal axes of the conventional cell."]}, "run_times": {"relaxation_and_ground_state": ["The learned potential PET-OMat, first guess at the structure, which DFT may not use (20 atoms): 11 s on 4 vCPUs (AMD EPYC).", "r²SCAN+U single point, 12 runs: from 24 s (20 atoms, 3×3×3 k-mesh, light settings) to 2.5 min (40 atoms, 16 k-points, spin-polarised, light settings) on 4 vCPUs (Intel Xeon), summing to 14 min.", "r²SCAN+U single point, 6 runs (spin-polarised): from 20 s (20 atoms, 5×5×5 k-mesh) to 1.7 min (40 atoms, 16 k-points, light settings) on 16 vCPUs, summing to 4.9 min.", "r²SCAN+U search for the lowest filling of the orbitals, 3 runs (20 atoms, 2×2×2 k-mesh, spin-polarised, light settings): 37 s to 6.5 min each on 4 vCPUs (Intel Xeon), summing to 11 min.", "r²SCAN+U relaxation, 2 runs (20 atoms, 4×4×4 k-mesh, spin-polarised, 8 steps): 76 s to 3.6 min each on 16 vCPUs (Intel Xeon).", "r²SCAN+U single point with band energies, 3 runs (20 atoms, spin-polarised): from 19 s (3×3×3 k-mesh, bands at 11 k-points) to 53 s (5×5×5 k-mesh, bands at 33 k-points) on 16 vCPUs (Intel Xeon), summing to 2.1 min.", "r²SCAN+U+SOC single point with band energies, 2 runs (20 atoms, 3×3×3 k-mesh): 60 s (bands at 11 k-points) and 3.6 min (with a search for the band edges over many further k-points) on 16 vCPUs (AMD EPYC).", "Together these used 6.0 vCPU-hours."]}}